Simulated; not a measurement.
{"material": "amorphous Si₅₇C₂₈N₁₅ at 2.334 g/cm³", "family": "covalent amorphous films", "design": {"base": "Si", "second": "C", "second_percent": 28, "third": "N", "third_percent": 15, "fourth": null, "fourth_percent": 0, "packing": 89}, "nominal_atomic_percent": {"C": 28.0, "N": 15.0, "Si": 57.0}, "method": "One cell of this glass, which learned potentials quenched from the melt and DFT then relaxed. One cell's values scatter about the glass's. Springs hindered gas molecules from forming while it was hot, and where there is Si they also hinder any O from bonding to C or H. The density is an input. So fast a quench leaves far more dangling bonds than a real film has, and the composition may really crystallise or unmix. VASP then calculated the cells in r²SCAN+rVV10 at one k-point, without spin. A cell counts as relaxed if no force is over 0.15 eV/Å. A learned potential proposes how the ions follow a strain or a field, and directions in which it slides are pinned. That can leave one cell's modulus a fifth too high. The moduli are Voigt's averages, an upper bound. Neighbours are counted within 0.4 Å of the sum of their covalent radii but not across four-membered rings, and their means are over the atoms other than hydrogen. The mean bond length averages each kind of bond's median, and leaves out bonds to hydrogen. The formation energy is from the elements' crystals and molecules, whose runs had their own cutoff and k-meshes, with no correction. The electrons' responses are plain r²SCAN's. The spectrum is of independent electrons on a finer mesh, with the empty bands raised by HSE06's shift. The index is at 633 nm, from ε∞ in a finite field, with that spectrum's dispersion. A defect's absorption can pull a cell's index below √ε∞.", "check_against_measurements": {"summary": "Against measurements on deposited films, at their measured densities, this method's mean error, and its root-mean-square error in a change, were: Young's modulus 15% high and 31% (9 cases, and 4 with no value); index 31% high and 76% (10 cases, and 7 with no value); dielectric constant κ 4% low and 23% (13 cases, and 1 with no value). Over amorphous materials of all sorts, they were 1% high and 2% for 50 bond lengths, and 1% high and 13% for 53 coordination numbers. The index did no better than predicting no change. No formation energy or thermal conductivity was compared.", "properties": {"Young's modulus": {"bar": "missed, with an error in a change of 31%, against a bar of 22% and 143% for predicting no change", "least_change_taken_as_resolved": "37%"}, "dielectric constant κ": {"bar": "missed, with an error in a change of 23%, against a bar of 15% and 40% for predicting no change", "least_change_taken_as_resolved": "27%"}, "mean bond length": {"bar": "missed, with an error in a change of 2.7% among films, against a bar of 2% and 22% for predicting no change", "least_change_taken_as_resolved": "4%"}, "mean coordination number": {"bar": "missed, with an error in a change of 13% (15% among films), against a bar of 10% and 69% for predicting no change", "least_change_taken_as_resolved": "17%"}}, "failed": {"refractive index": "an error in a change of 76%, against a bar of 3.5% and 18% for predicting no change"}}, "atoms_in_the_cell": {"C": 29, "N": 16, "Si": 59}, "density_g_per_cm3": 2.334, "youngs_modulus_gpa": 166.838, "mean_coordination": 3.692, "mean_bond_length_angstrom": 1.95, "formation_energy_ev_per_atom": -0.027, "pressure_gpa": -5.09, "bulk_modulus_gpa": 85.737, "shear_modulus_gpa": 70.954, "hse06_gap_between_levels_at_gamma_ev": 0.642, "failures": ["It gave no response to a field. Its ε∞ was very uneven or far too large, as a level in the gap can make it, and is left out."], "structure_from_the_learned_potential": {"cubic_cell_side_angstrom": 11.662, "positions_angstrom": {"C": [[9.512, 4.858, 9.924], [11.149, 9.815, 7.237], [9.794, 5.91, 3.264], [10.389, 10.015, 4.302], [5.687, 5.054, 8.084], [1.381, 0.104, 5.91], [7.898, 5.766, 0.903], [9.833, 7.501, 10.813], [6.77, 2.678, 1.984], [0.894, 4.419, 10.277], [10.452, 10.588, 10.757], [10.712, 7.153, 5.552], [11.117, 6.427, 8.451], [8.378, 3.356, 7.621], [8.745, 0.563, 3.34], [4.43, 4.378, 5.24], [7.006, 3.145, 10.444], [1.782, 9.034, 4.633], [0.8, 2.565, 1.057], [2.121, 5.563, 1.094], [8.034, 0.615, 0.236], [3.956, 3.658, 10.826], [10.05, 0.972, 6.143], [7.681, 5.847, 5.776], [1.378, 5.285, 6.204], [10.239, 2.213, 10.386], [3.061, 3.196, 7.942], [7.132, 2.851, 4.743], [11.499, 3.193, 7.948]], "N": [[10.875, 4.949, 0.692], [9.826, 2.945, 2.45], [7.934, 7.879, 3.601], [1.578, 1.899, 10.003], [1.112, 2.843, 5.512], [3.292, 3.649, 2.35], [0.695, 8.928, 9.394], [0.066, 1.083, 3.614], [10.6, 0.414, 1.153], [0.448, 4.281, 3.23], [11.591, 0.24, 8.589], [5.291, 5.264, 1.054], [9.012, 9.715, 1.592], [10.349, 4.197, 5.501], [6.855, 5.346, 3.275], [5.497, 2.309, 7.205]], "Si": [[7.125, 2.247, 6.611], [4.223, 1.456, 8.109], [0.877, 5.83, 11.433], [9.994, 9.082, 0.225], [6.327, 5.964, 11.482], [0.374, 4.258, 4.954], [5.795, 2.035, 3.567], [9.25, 6.486, 8.996], [11.266, 7.1, 3.682], [8.802, 9.359, 3.302], [7.535, 11.037, 4.259], [10.332, 0.283, 4.372], [1.765, 7.014, 2.294], [4.578, 10.524, 5.978], [11.172, 1.76, 2.147], [6.65, 4.514, 1.804], [1.12, 8.839, 7.594], [1.864, 1.27, 11.607], [5.648, 4.255, 9.883], [0.359, 6.757, 6.852], [11.529, 11.624, 6.875], [10.217, 8.996, 5.91], [4.63, 3.836, 7.067], [8.658, 3.262, 9.601], [2.256, 10.205, 5.991], [11.202, 4.695, 9.044], [4.463, 6.653, 7.667], [7.152, 7.639, 5.201], [5.316, 11.417, 4.007], [4.377, 1.738, 11.029], [8.288, 2.37, 3.145], [0.31, 9.355, 3.596], [8.311, 0.237, 6.457], [1.634, 3.944, 2.038], [10.059, 2.942, 6.721], [3.755, 4.562, 0.873], [1.514, 1.409, 4.682], [9.461, 5.77, 11.522], [7.55, 5.218, 7.54], [11.59, 7.48, 9.975], [8.02, 9.57, 6.426], [8.858, 11.485, 1.62], [11.417, 3.408, 11.412], [0.027, 1.806, 9.202], [0.562, 8.958, 1.342], [4.942, 8.142, 5.708], [9.658, 0.636, 11.167], [10.562, 4.512, 2.431], [3.184, 5.801, 5.756], [2.441, 3.417, 9.73], [6.477, 4.645, 4.79], [0.255, 11.077, 0.299], [2.955, 7.703, 4.251], [6.771, 1.901, 0.184], [11.216, 10.274, 9.091], [1.482, 3.541, 7.032], [8.117, 6.398, 2.705], [3.742, 2.96, 3.917], [9.525, 5.708, 5.166]]}}, "structure_relaxed_by_dft": {"cubic_cell_side_angstrom": 11.662, "positions_angstrom": {"C": [[9.513, 4.846, 9.924], [11.116, 9.809, 7.26], [9.797, 5.92, 3.255], [10.402, 10.021, 4.31], [5.696, 5.051, 8.101], [1.361, 0.083, 5.893], [7.906, 5.755, 0.901], [9.794, 7.506, 10.796], [6.774, 2.667, 1.993], [0.911, 4.423, 10.261], [10.435, 10.594, 10.755], [10.708, 7.161, 5.534], [11.083, 6.427, 8.429], [8.391, 3.349, 7.614], [8.748, 0.566, 3.348], [4.456, 4.407, 5.244], [7.005, 3.129, 10.436], [1.776, 9.003, 4.645], [0.809, 2.571, 1.053], [2.124, 5.57, 1.076], [8.03, 0.608, 0.242], [3.966, 3.653, 10.825], [10.047, 0.991, 6.137], [7.692, 5.838, 5.776], [1.412, 5.3, 6.207], [10.242, 2.218, 10.394], [3.079, 3.166, 7.934], [7.15, 2.851, 4.745], [11.503, 3.19, 7.946]], "N": [[10.886, 4.951, 0.687], [9.843, 2.948, 2.451], [7.922, 7.876, 3.611], [1.573, 1.9, 9.99], [1.112, 2.842, 5.505], [3.296, 3.682, 2.364], [0.67, 8.928, 9.397], [0.074, 1.078, 3.602], [10.601, 0.423, 1.148], [0.459, 4.314, 3.23], [11.588, 0.238, 8.588], [5.305, 5.267, 1.047], [9.007, 9.721, 1.614], [10.376, 4.215, 5.499], [6.854, 5.343, 3.278], [5.495, 2.286, 7.184]], "Si": [[7.135, 2.244, 6.6], [4.223, 1.418, 8.098], [0.877, 5.827, 11.428], [9.965, 9.08, 0.221], [6.342, 5.957, 11.48], [0.404, 4.269, 4.955], [5.8, 2.001, 3.591], [9.233, 6.465, 8.989], [11.289, 7.102, 3.668], [8.796, 9.366, 3.324], [7.492, 11.065, 4.253], [10.338, 0.284, 4.375], [1.772, 7.012, 2.271], [4.527, 10.653, 6.036], [11.183, 1.772, 2.141], [6.654, 4.504, 1.818], [1.111, 8.846, 7.615], [1.869, 1.282, 11.598], [5.65, 4.216, 9.877], [0.361, 6.763, 6.845], [11.508, 11.625, 6.871], [10.208, 9.002, 5.906], [4.652, 3.826, 7.073], [8.67, 3.245, 9.595], [2.241, 10.187, 6.024], [11.212, 4.693, 9.037], [4.43, 6.665, 7.815], [7.114, 7.589, 5.18], [5.256, 11.342, 3.85], [4.385, 1.711, 10.997], [8.296, 2.376, 3.15], [0.316, 9.358, 3.585], [8.331, 0.224, 6.479], [1.635, 3.956, 2.026], [10.075, 2.947, 6.713], [3.764, 4.569, 0.866], [1.493, 1.401, 4.681], [9.466, 5.755, 11.518], [7.551, 5.199, 7.547], [11.564, 7.472, 9.972], [7.968, 9.594, 6.399], [8.865, 11.497, 1.63], [11.426, 3.408, 11.402], [0.016, 1.808, 9.198], [0.534, 8.95, 1.316], [4.962, 8.155, 5.862], [9.659, 0.648, 11.174], [10.568, 4.518, 2.428], [3.227, 5.848, 5.799], [2.449, 3.419, 9.724], [6.478, 4.636, 4.79], [0.259, 11.081, 0.289], [2.966, 7.693, 4.202], [6.762, 1.892, 0.203], [11.2, 10.279, 9.099], [1.492, 3.529, 7.033], [8.12, 6.393, 2.696], [3.773, 2.995, 3.925], [9.534, 5.709, 5.158]]}}, "run_times": ["melt and quenches on learned NEPs in LAMMPS, and an anneal on PET-MAD-S 1.6, 6 runs (96 to 104 atoms): 2,475 to 3,614 s each on 4 vCPUs (AMD EPYC, Intel Xeon).", "r²SCAN+rVV10 relaxation in VASP, 6 runs (96 to 104 atoms): 271 to 643 s each on 16 vCPUs (AMD EPYC, Intel Xeon).", "r²SCAN response to a field in VASP, 4 runs (96 to 104 atoms): 1,074 to 3,104 s each on 16 vCPUs (AMD EPYC, Intel Xeon).", "r²SCAN response to a field in VASP (again, by damped steps, as the Born charges had missed their sum rule), 3 runs (96 to 104 atoms): 3,156 to 12,966 s each on 16 vCPUs (AMD EPYC).", "r²SCAN+rVV10 force constants in VASP, 4 runs (96 to 104 atoms): 493 to 786 s each on 16 vCPUs (AMD EPYC).", "r²SCAN+rVV10 elastic constants in VASP, 6 runs (96 to 104 atoms): 583 to 1,402 s each on 16 vCPUs (AMD EPYC, Intel Xeon).", "HSE06 levels in VASP, 4 runs (96 to 104 atoms): 102 to 154 s each on 16 vCPUs (AMD EPYC, Intel Xeon).", "r²SCAN optical spectrum in VASP, 4 runs (96 to 104 atoms): 344 to 863 s each on 16 vCPUs (AMD EPYC, Intel Xeon)."]}